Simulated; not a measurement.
{"formula": "K2RhTe3O12", "space_group": "R-3m", "property": "band gap", "method": {"name": "HSE06, without phonons or spin–orbit coupling", "program": "dft", "known_error": "In our one test on a magnet of a 4d or 5d metal HSE06's gap was about 2 eV wider than the measured one, and in 44 magnetic insulators of 3d metals it missed by 0.7 eV on average."}, "notes": ["Whether the gap is direct is judged in the zone of the magnetic cell, which is twice as large as the crystal's primitive cell and folds its bands.", "Spin–orbit coupling, which is left out, may change this gap.", "An atomic sphere holds only a third to three quarters of a 4d or 5d ion's spin.", "The remaining notes are on the crystal's structure and ground state.", "The magnetic orders were compared without spin–orbit coupling, which is strong on Rh, and can change which is lowest.", "r²SCAN can choose the wrong magnetic order, or give one to a crystal that really has none."], "caution": "Some of these results are doubtful; see the notes after them.", "values": {"band_gap_eV": 1.69, "gap_type": "indirect", "least_direct_gap_eV": 1.85, "band_gap_with_spin_orbit_eV": null, "sizes_of_the_largest_moments_within_atomic_spheres_μB": {"Rh": 0.57}}, "structure": {"cell": {"a": 7.205, "c": 17.073}, "sites": [["K", "6c", 0, 0, 0.3705], ["Rh", "3a", 0, 0, 0], ["Te", "9d", 0.5, 0, 0.5], ["O", "18h", 0.1314, 0.8686, 0.1904], ["O", "18h", 0.1362, 0.8638, 0.9415]], "relaxed_in": "r²SCAN", "starting_structure": "a guess, made by putting other elements into another crystal's structure, and relaxing or resizing it with learned potentials"}, "ground_state": {"method": "r²SCAN", "program": "dft", "energy_above_hull_meV_per_atom": 0, "band_gap_eV": 0.23, "band_gap_with_spin_orbit_eV": 0.23, "magnetic_order": "antiferromagnetic"}, "notes_on_the_results": {"notes": ["HSE06 can hold up moments and open a false gap in a compound of a 4d or 5d metal that is really a metal, as many ruthenates and molybdates are.", "HSE06 with spin–orbit coupling isn't set up here for magnets. The change that the coupling makes in r²SCAN would leave a gap of 1.69 eV, but what it does to this partly filled shell there needn't hold in HSE06.", "The remaining notes are on the crystal's structure and ground state.", "A distortion to a lower symmetry strains the crystal by up to 0.3% and shifts atoms by up to 0.10 Å, which is averaged out in the structure that is given.", "The ground state's band edges weren't searched for again with spin–orbit coupling, so its gap with that may be too wide."]}, "run_times": {"this_property": ["HSE06 single point with band energies, 2 runs (36 atoms, 15 k-points, spin-polarised): 66 s (bands at 6 k-points) and 69 s (bands at 9 k-points) on 16 vCPUs (AMD EPYC)."]}}